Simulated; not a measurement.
{"formula": "La5AlTe4", "space_group": "I4/m", "property": "electric field gradients and quadrupole couplings", "method": {"name": "r²SCAN+rVV10", "program": "dft", "known_error": "In our tests on 74 crystals, 83 quadrupole couplings of various elements lay typically 10% from the measured ones, and within 25% four times in five, though small ones can be far off."}, "notes": ["The gradients are for atoms at rest. Vzz is the tensor's principal value of largest size. A coupling is the size of eQVzz/h, for the isotope's tabulated quadrupole moment Q (Stone, IAEA, INDC(NDS)-0833, 2021). A site's number counts its element's sites in the structure's order.", "Spin–orbit coupling is left out, which can move the gradients at and beside Te. In our tests it moved some heavy elements' by next to nothing, and Bi's in Bi₂Se₃ by over half."], "caution": "Some of these results are doubtful; see the notes after them.", "structure": {"cell": {"a": 10.232, "c": 6.456}, "sites": [["La", "2a", 0, 0, 0], ["La", "8h", 0.2097, 0.4025, 0], ["Al", "2b", 0, 0, 0.5], ["Te", "8h", 0.0966, 0.6974, 0]], "relaxed_in": "r²SCAN+rVV10", "starting_structure": "a calculated one from the Alexandria database"}, "values": {"sites": {"La1": {"Vzz_1e21_V_per_m2": -6.69, "asymmetry": 0.0, "isotope": "139La", "quadrupole_coupling_size_MHz": 33.3, "highest_NQR_line_MHz": 7.14}, "La2": {"Vzz_1e21_V_per_m2": -4.1, "asymmetry": 0.19, "isotope": "139La", "quadrupole_coupling_size_MHz": 20.4, "highest_NQR_line_MHz": 4.36}, "Al": {"Vzz_1e21_V_per_m2": 0.81, "asymmetry": 0.0, "Vzz_axis": "along c (towards a neighbouring La)", "isotope": "27Al", "quadrupole_coupling_size_MHz": 2.89, "highest_NQR_line_MHz": 0.867}, "Te": {"Vzz_1e21_V_per_m2": 3.54, "asymmetry": 0.42}}}, "ground_state": {"method": "r²SCAN+rVV10", "program": "dft", "energy_above_hull_meV_per_atom": 16, "magnetic_order": "none"}, "notes_on_the_results": {"notes": ["By Löwdin's projections, Al's p orbital along the axis of Vzz holds 0.82 electrons, and the two across it 0.87 each on average. These counts move charge from anions to cations, so they compare only between sites with like neighbours, and to about 0.03 electron. In our tests an imbalance of under 0.2 electron followed the gradient poorly.", "At La1, La2 and Te, a coarser mesh of k-points may change the gradient by up to a quarter, or by 0.04 × 10²¹ V/m² where it is small."]}, "run_times": {"this_property": ["r²SCAN+rVV10 single point with electric field gradients, 2 runs (10 atoms): 16 s (640 k-points) and 39 s (1,215 k-points) on 16 vCPUs (AMD EPYC).", "r²SCAN+rVV10 single point (10 atoms, 256 k-points): 22 s on 16 vCPUs (AMD EPYC).", "Together these used 21 vCPU-minutes."]}}